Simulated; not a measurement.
{"formula": "SrLa3Fe4O12", "space_group": "Pm", "property": "orbital make-up of the electronic states", "method": {"name": "r²SCAN+U (U = 2.5 eV on Fe), with Löwdin's projections of the states", "program": "our DFT code", "known_error": "In our tests on eleven compounds of Cr to Ni, VASP's U, which acts on other orbitals than our DFT code's, gave the d states 1 to 9 points more of the valence edge, in one made the lowest empty state another band's, and moved the d states' centre up by up to 0.4 eV and the anion's p down by up to 0.6 in the five where those were compared, while another choice of orbitals often changes a share by 10 to 60% of itself."}, "notes": ["Our DFT code projects the states on free atoms' orbitals, made orthogonal by Löwdin's method, and our own script averages over energy, so counts and shares are approximate.", "A shell's centre is the mean energy of the middle 80% of its filled states, over all its element's atoms, and its marks are the means around their 10% and 90% points. Its count includes its share of the bonds, so a formally empty shell has one too.", "What a shell has below the lowest energy that is counted, as in the 2s bands of N, O and F, is left out, so its count can be short.", "Energies are from the Fermi level, and states are counted down to −12 eV. A shell may have gaps between its marks, so its centre is a mean and needn't be a level. Weight in a distant band can pull a mark far out, and the centre too.", "The U lowers the filled states of the shell that it acts on and raises the empty ones, so these figures depend on its size.", "Densities of states are of both spins, and are converged to about 5%, except beside narrow peaks and in dips. Those at the Fermi level are averaged over about 0.1 eV, so beside a steep edge they take in its tail.", "The rest of the states lies in shells that aren't named, such as most elements' outer s, or in no orbital, as between the atoms. Most metals' empty p shells aren't projected on, so their neighbours' counts and shares take in part of that weight.", "The empty d shell of Sr is projected on for the shares, and not for the counts.", "The d shells of Sr and La are wide enough to take in part of the neighbours' states, so their weight in the filled states and at the Fermi level can be too high.", "The f shell of La is empty in the free atom, so its count is mixed in from other states, and its weight in the filled states and at the Fermi level depends much on the projection.", "The remaining notes are on the crystal's structure and ground state.", "r²SCAN+U can choose the wrong magnetic order, or give one to a crystal that really has none."], "caution": "The crystal's structure or ground state is in some doubt; see the notes after the results.", "structure": {"cell": {"a": 5.54, "b": 7.851, "c": 5.522, "beta": 90.61}, "sites": [["Sr", "1a", -0.0003, 0, -0.0036], ["La", "1a", 0.4881, 0, 0.5014], ["La", "1b", 0.4932, 0.5, 0.4573], ["La", "1b", 0.987, 0.5, 0.9556], ["Fe", "2c", 0.4922, 0.2476, 0.9789], ["Fe", "2c", 0.9935, 0.248, 0.4768], ["O", "1a", 0.5502, 0, 0.9585], ["O", "1a", 0.9228, 0, 0.4787], ["O", "1b", 0.058, 0.5, 0.4777], ["O", "1b", 0.4232, 0.5, 0.9953], ["O", "2c", 0.2232, 0.2242, 0.7488], ["O", "2c", 0.2744, 0.2158, 0.26], ["O", "2c", 0.7206, 0.2925, 0.7051], ["O", "2c", 0.7661, 0.2863, 0.2047]], "relaxed_in": "r²SCAN+U (U = 2.5 eV on Fe)", "starting_structure": "a guess, made by putting other elements into another crystal's structure, and relaxing or resizing it with learned potentials"}, "values": {"filled_shells": {"La 5d": {"electrons_per_atom": 1.1, "centre_eV": -3.33, "lower_mark_eV": -5.6, "upper_mark_eV": -1.8}, "La 4f": {"electrons_per_atom": 0.2, "centre_eV": -2.44, "lower_mark_eV": -4.7, "upper_mark_eV": -1.3}, "Fe 3d": {"electrons_per_atom": 5.6, "centre_eV": -5.96, "lower_mark_eV": -7.2, "upper_mark_eV": -2.1}, "O 2p": {"electrons_per_atom": 5.0, "centre_eV": -2.87, "lower_mark_eV": -5.6, "upper_mark_eV": -1.2}}, "states_at_the_fermi_level_per_eV_per_atom": 0.12, "mean_states_per_eV_per_atom_in_ranges_from_the_fermi_level": {"−1.5 to 0 eV": 0.38, "−0.3 to 0 eV": 0.12, "0 to 0.3 eV": 0.14, "0 to 1.5 eV": 0.033}, "shares_at_the_fermi_level_percent": {"O 2p": 67, "Fe 3d": 27, "La 5d": 1, "La 4f": 1, "the rest": 5}, "states_at_the_fermi_level_per_eV_per_atom_of_its_element": {"Sr 4d": 0.004, "La 5d": 0.006, "La 4f": 0.004, "Fe 3d": 0.17, "O 2p": 0.14}}, "ground_state": {"method": "r²SCAN+U", "program": "our DFT code", "energy_above_hull_meV_per_atom": 11, "magnetic_order": "antiferromagnetic"}, "notes_on_the_results": {"notes": ["Within 1.5 eV of the Fermi level the density of states, per eV and atom and averaged over about 0.1 eV, is highest (1.02) at −1.45 eV. Within 1.5 eV of the Fermi level it is lowest (0.000) at +1.15 eV.", "The remaining notes are on the crystal's structure and ground state.", "The electrons with a U may settle in several states, and this is the lowest that a search found in this cell.", "The ground state's Fermi level lies about 0.4 eV below a gap of about 1.5 eV, with 2 holes between them for every 40 atoms. A functional without exact exchange, or a high symmetry, can spread out a carrier that the real crystal traps.", "The crystal comes out as a metal with its U, which suits insulators: a U favours moments, and an order of charges or orbitals that would open a gap can be missed."]}, "run_times": {"this_property": ["Our DFT code, r²SCAN+U single point with density of states, 2 runs (40 atoms, 5×5×5 k-mesh, 9×9×9 k-mesh for the density of states, spin-polarised): 11 to 12 min each on 16 vCPUs (Intel Xeon).", "Of these, the runs added for the analysis of the shells (methods run: r²SCAN+U) used 3.0 vCPU-hours.", "Of these, the runs added for the analysis of the Fermi level (methods run: r²SCAN+U) used 3.3 vCPU-hours.", "A calculation may also rest on runs that weren't added for it."]}}